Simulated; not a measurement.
{"material": "amorphous La₀.₈Si₀.₂O₀.₉₇N₀.₄₂ on monolayer MoS₂", "family": "amorphous insulators on monolayer channels", "design": {"channel": "MoS2", "host": "La", "guest": "Si", "share": 0.2, "nitrogen": 0.3}, "what": "one periodic stack of amorphous La₀.₈Si₀.₂O₀.₉₇N₀.₄₂ and monolayer MoS₂, with two interfaces", "formula": "La36Mo12H8N20O46S24Si9", "method": "A stack is periodic, with one perfect trigonal prismatic sheet of 12 formula units between the two faces of a film of the insulator. The film was melted and quenched alone by the learned potential PET-MAD, with every mass set to 25 u, and four hydrogens on each face, which extra anions balance (two H₂O in an oxide). Restraints kept it within 21 Å, the anions apart, and each hydrogen on an anion near its face. That potential, with D3's dispersion, laid the sheet on the film and set the stack's height. Then r²SCAN+rVV10 relaxed its atoms for up to about eight steps at Γ, and r²SCAN at one other k-point lined up the sheet and the film's middle by the potentials at their atoms. The insulator's edges are medians over 6 cells of the glass alone, which PET-MAD quenched and r²SCAN relaxed. They are from PBE0 with 1/ε∞ of exact exchange, in one snapshot of PET-MAD's zero-point and 300 K vibrations. The sheet is cut from the 2H crystal, as r²SCAN+rVV10 relaxes that. Its edges are the free sheet's in HSE06, each moved as spin–orbit coupling moves r²SCAN's. The code is our DFT code, but for the crystal, the spin–orbit shifts and the glass's ε∞, which are VASP's.", "check_against_measurements": {"summary": "This method failed its check, against 20 barriers for holes by photoemission on MoS₂ and WS₂ of one or more layers. A change of insulator was 1.31 eV off (root mean square), where 0.5 was allowed and predicting no change gives 1.28. The values were 1.0 eV off, and the worst, one each of TiO₂ and ZnO, 2.5 eV. Three changes of channel on silica were 0.95 eV off, against 0.57. Six conduction edges by internal photoemission were from 0.4 eV too low to 1.4 eV too high. These figures are from before hydrogen was tethered to the anions in the melt. The channel's gap, which the barrier for electrons subtracts, is unchecked, as are the density, the permittivity and the bonds.", "properties": {}}, "caveats": ["The barriers rest on the dipoles of the film's faces, which the potential and the assumed amount of hydrogen set, and the standard errors leave that out. The potential feels no long-range field, and nothing keeps a film unpolarised. So a stack's barriers are for the film's middle, between faces whose own can differ by 2 eV. An insulator that is grown on a sheet may meet it quite differently, and its screening of the sheet's gap isn't included.", "A stack has a gap if r²SCAN gives it over 0.3 eV at its one k-point. The others are averaged in, and the mean is unsound if they are the majority.", "By our own rule, a cell is partly crystallised if its cations' strongest Bragg peak is over half a perfect crystal's. Glassy ones have 0.15 to 0.4 of it, and some lie between.", "The hybrid's gaps of these glasses can miss those of real films by about 2 eV either way. Silica's is 9.9 eV against a measured 8.9 (Afanas'ev and Stesmans, 2000).", "The quick quench leaves defects in some films, such as molecules of water, or silicon with under four anions."], "this_stack": {"electron_barrier_ev": null, "hole_barrier_ev": null, "r2scan_gap_at_one_k_point_ev": 0.047}, "mean_of_all_stacks": {"electron_barrier_ev": null, "hole_barrier_ev": null, "percent_with_a_gap": 6.667}, "partly_crystallised": false, "strongest_bragg_peak_of_the_cations": 0.19, "closest_pair_across_without_hydrogen": {"atoms": "S–O", "angstrom": 2.75}, "hydrogens_on_no_anion": 0, "oxygens_with_two_or_more_hydrogens": 0, "silicons_with_under_four_anions": 0, "quench_ps": 15.0, "structure_from_learned_potential": {"lattice_angstrom": [[11.0, 0.0, 0.0], [-5.5, 9.526, 0.0], [0.0, 0.0, 25.132]], "sites_fractional": [["Mo", 0.1715, 0.6482, 0.0615], ["S", 0.8392, 0.3164, 0.0022], ["S", 0.8381, 0.3154, 0.1237], ["Mo", 0.3397, 0.9852, 0.0603], ["S", 0.0055, 0.6484, 0.9992], ["S", 0.0068, 0.6521, 0.1236], ["Mo", 0.1721, 0.1508, 0.0592], ["S", 0.8407, 0.8174, 0.9992], ["S", 0.8394, 0.8167, 0.1224], ["Mo", 0.3377, 0.4825, 0.0608], ["S", 0.0049, 0.1519, 0.9981], ["S", 0.0079, 0.1506, 0.1224], ["Mo", 0.5072, 0.8163, 0.0608], ["S", 0.1709, 0.4824, 0.999], ["S", 0.1732, 0.4834, 0.1237], ["Mo", 0.5074, 0.3174, 0.0597], ["S", 0.1724, 0.9825, 0.998], ["S", 0.1723, 0.9859, 0.1211], ["Mo", 0.6715, 0.6488, 0.0606], ["S", 0.3403, 0.318, 0.998], ["S", 0.3398, 0.3144, 0.1202], ["Mo", 0.8402, 0.9851, 0.0608], ["S", 0.504, 0.6489, 0.9989], ["S", 0.5054, 0.6494, 0.1228], ["Mo", 0.6712, 0.1496, 0.0615], ["S", 0.3402, 0.8169, 0.9998], ["S", 0.3407, 0.8177, 0.1218], ["Mo", 0.8388, 0.4837, 0.062], ["S", 0.507, 0.1506, 0.9981], ["S", 0.5043, 0.1511, 0.1222], ["Mo", 0.0067, 0.8165, 0.0607], ["S", 0.6747, 0.4842, 0.9983], ["S", 0.6703, 0.483, 0.1228], ["Mo", 0.0069, 0.3171, 0.0619], ["S", 0.6728, 0.9848, 0.9992], ["S", 0.6727, 0.9834, 0.1227], ["O", 0.2354, 0.738, 0.8824], ["La", 0.0085, 0.5654, 0.8381], ["La", 0.5282, 0.7704, 0.3402], ["N", 0.4828, 0.5462, 0.318], ["O", 0.4608, 0.4016, 0.4601], ["O", 0.3958, 0.8767, 0.3133], ["O", 0.4309, 0.5156, 0.85], ["La", 0.7669, 0.175, 0.8198], ["La", 0.6379, 0.4962, 0.8391], ["O", 0.1269, 0.1186, 0.5197], ["O", 0.9131, 0.7048, 0.2817], ["O", 0.319, 0.6185, 0.6555], ["O", 0.0134, 0.706, 0.7414], ["N", 0.4387, 0.1633, 0.652], ["O", 0.2248, 0.5442, 0.2918], ["N", 0.7076, 0.2981, 0.5327], ["O", 0.0945, 0.2923, 0.4541], ["O", 0.422, 0.2376, 0.842], ["La", 0.2433, 0.2836, 0.8708], ["La", 0.7153, 0.8724, 0.5963], ["O", 0.0819, 0.3628, 0.8496], ["La", 0.4623, 0.6301, 0.472], ["N", 0.7552, 0.7095, 0.4539], ["O", 0.6766, 0.8008, 0.8905], ["O", 0.9475, 0.4559, 0.2438], ["O", 0.5479, 0.9956, 0.8711], ["La", 0.0197, 0.2805, 0.2498], ["La", 0.3625, 0.201, 0.7443], ["Si", 0.1471, 0.8639, 0.7249], ["La", 0.9927, 0.8473, 0.5005], ["O", 0.2254, 0.3404, 0.3416], ["La", 0.8973, 0.8689, 0.8465], ["N", 0.9075, 0.1663, 0.539], ["La", 0.2839, 0.4523, 0.5909], ["N", 0.7051, 0.7017, 0.7804], ["O", 0.2927, 0.117, 0.3357], ["O", 0.9373, 0.2511, 0.3337], ["Si", 0.9648, 0.2264, 0.6021], ["La", 0.7314, 0.2381, 0.363], ["O", 0.9233, 0.8665, 0.5883], ["Si", 0.468, 0.3215, 0.6295], ["O", 0.8124, 0.4237, 0.6935], ["La", 0.6723, 0.5044, 0.5256], ["O", 0.9795, 0.3207, 0.7526], ["La", 0.1163, 0.6964, 0.2682], ["O", 0.3335, 0.6754, 0.4081], ["O", 0.1318, 0.0374, 0.8683], ["La", 0.1156, 0.4714, 0.3848], ["La", 0.3215, 0.8, 0.5799], ["Si", 0.6957, 0.8399, 0.7555], ["Si", 0.1288, 0.3893, 0.7866], ["N", 0.9035, 0.0112, 0.4523], ["La", 0.986, 0.1186, 0.716], ["La", 0.4902, 0.9697, 0.2334], ["N", 0.5937, 0.4214, 0.7449], ["O", 0.1662, 0.9799, 0.4321], ["O", 0.6234, 0.8623, 0.433], ["O", 0.5062, 0.0965, 0.4305], ["O", 0.8779, 0.6589, 0.8638], ["Si", 0.697, 0.3456, 0.7427], ["N", 0.8102, 0.8585, 0.3569], ["O", 0.5501, 0.6449, 0.5583], ["La", 0.9616, 0.4345, 0.5136], ["O", 0.6796, 0.409, 0.3541], ["La", 0.4458, 0.7241, 0.8532], ["N", 0.6208, 0.1672, 0.7443], ["Si", 0.317, 0.4614, 0.2946], ["O", 0.9186, 0.6126, 0.5203], ["La", 0.7738, 0.629, 0.6994], ["O", 0.89, 0.3932, 0.42], ["O", 0.3932, 0.3001, 0.5703], ["N", 0.6056, 0.2151, 0.2622], ["N", 0.2876, 0.9374, 0.7694], ["O", 0.8339, 0.1228, 0.6425], ["N", 0.5585, 0.9638, 0.574], ["O", 0.0844, 0.6801, 0.3623], ["N", 0.2777, 0.3613, 0.2377], ["O", 0.2121, 0.8242, 0.6692], ["N", 0.216, 0.3018, 0.7704], ["La", 0.0768, 0.5411, 0.6907], ["N", 0.2192, 0.5638, 0.7717], ["La", 0.0538, 0.0938, 0.3672], ["La", 0.6639, 0.078, 0.4946], ["O", 0.7914, 0.4071, 0.7977], ["La", 0.3192, 0.0004, 0.8617], ["O", 0.0959, 0.2069, 0.6245], ["N", 0.0276, 0.0684, 0.2687], ["O", 0.5297, 0.8082, 0.7642], ["O", 0.2704, 0.6067, 0.5273], ["O", 0.845, 0.3561, 0.8874], ["N", 0.1025, 0.9862, 0.7086], ["Si", 0.0104, 0.1507, 0.4915], ["N", 0.0185, 0.4, 0.6081], ["La", 0.252, 0.1158, 0.247], ["La", 0.4595, 0.9485, 0.711], ["La", 0.1637, 0.0308, 0.6145], ["O", 0.6338, 0.4442, 0.6212], ["O", 0.2399, 0.9381, 0.5431], ["La", 0.6882, 0.2356, 0.6224], ["La", 0.4514, 0.3489, 0.3696], ["N", 0.8146, 0.9945, 0.7831], ["O", 0.3869, 0.3858, 0.6652], ["La", 0.3508, 0.1549, 0.4918], ["La", 0.4096, 0.5472, 0.732], ["La", 0.8278, 0.8536, 0.2604], ["O", 0.2549, 0.9099, 0.2267], ["Si", 0.7741, 0.8594, 0.4242], ["O", 0.7056, 0.8252, 0.6894], ["O", 0.6329, 0.8895, 0.2599], ["La", 0.298, 0.8972, 0.3902], ["La", 0.8495, 0.6385, 0.3695], ["H", 0.3278, 0.4203, 0.2054], ["H", 0.6645, 0.2582, 0.2286], ["H", 0.8611, 0.4534, 0.2355], ["H", 0.6035, 0.2992, 0.2784], ["H", 0.2256, 0.7292, 0.9207], ["H", 0.8913, 0.342, 0.9172], ["H", 0.6796, 0.7974, 0.9287], ["H", 0.5811, 0.0049, 0.9073]]}, "structure_after_r2scan": {"lattice_angstrom": [[11.0, 0.0, 0.0], [-5.5, 9.526, 0.0], [0.0, 0.0, 25.132]], "sites_fractional": [["Mo", 0.2316, 0.6571, 0.0605], ["S", 0.9008, 0.3237, 0.0012], ["S", 0.8997, 0.3224, 0.1239], ["Mo", 0.3993, 0.9919, 0.0596], ["S", 0.0625, 0.655, 0.9994], ["S", 0.0668, 0.6599, 0.123], ["Mo", 0.2331, 0.1582, 0.0583], ["S", 0.8977, 0.8246, 0.999], ["S", 0.9016, 0.8259, 0.1235], ["Mo", 0.3991, 0.4911, 0.0613], ["S", 0.0644, 0.159, 0.9982], ["S", 0.0694, 0.158, 0.1228], ["Mo", 0.5686, 0.8244, 0.0614], ["S", 0.2325, 0.4905, 0.9987], ["S", 0.2331, 0.4933, 0.1231], ["Mo", 0.567, 0.3253, 0.0605], ["S", 0.2326, 0.9898, 0.9968], ["S", 0.2331, 0.9936, 0.1202], ["Mo", 0.7336, 0.6572, 0.0621], ["S", 0.4016, 0.3272, 0.9977], ["S", 0.3987, 0.322, 0.1218], ["Mo", 0.9002, 0.9921, 0.0613], ["S", 0.5671, 0.656, 0.0006], ["S", 0.5661, 0.6571, 0.124], ["Mo", 0.7329, 0.157, 0.0619], ["S", 0.402, 0.8238, 0.9988], ["S", 0.399, 0.8241, 0.1214], ["Mo", 0.8987, 0.4901, 0.0623], ["S", 0.5684, 0.1592, 0.9985], ["S", 0.5643, 0.1576, 0.1224], ["Mo", 0.0661, 0.8251, 0.0601], ["S", 0.7343, 0.4923, 0.9994], ["S", 0.7317, 0.4895, 0.124], ["Mo", 0.0678, 0.3249, 0.0618], ["S", 0.7341, 0.9931, 0.9999], ["S", 0.7339, 0.9909, 0.1241], ["O", 0.2199, 0.7414, 0.885], ["La", 0.9888, 0.5713, 0.8393], ["La", 0.5076, 0.7608, 0.3403], ["N", 0.4591, 0.5367, 0.318], ["O", 0.4405, 0.3972, 0.4578], ["O", 0.3791, 0.8689, 0.3101], ["O", 0.4157, 0.5192, 0.8671], ["La", 0.7532, 0.1838, 0.8203], ["La", 0.6152, 0.4922, 0.8397], ["O", 0.1086, 0.123, 0.5194], ["O", 0.8968, 0.6894, 0.2814], ["O", 0.2908, 0.6089, 0.6545], ["O", 0.9934, 0.7083, 0.7433], ["N", 0.4231, 0.1642, 0.653], ["O", 0.2015, 0.53, 0.29], ["N", 0.6841, 0.2959, 0.5299], ["O", 0.059, 0.2935, 0.4567], ["O", 0.4005, 0.2402, 0.8434], ["La", 0.2242, 0.286, 0.8728], ["La", 0.696, 0.869, 0.5969], ["O", 0.0525, 0.3617, 0.8504], ["La", 0.4413, 0.625, 0.4723], ["N", 0.7359, 0.7034, 0.4524], ["O", 0.6575, 0.8335, 0.8952], ["O", 0.9403, 0.4569, 0.2331], ["O", 0.5311, 0.9962, 0.868], ["La", 0.9964, 0.2718, 0.2544], ["La", 0.3423, 0.2056, 0.7449], ["Si", 0.1273, 0.8656, 0.7256], ["La", 0.9808, 0.8488, 0.5], ["O", 0.2006, 0.3258, 0.3391], ["La", 0.8743, 0.8749, 0.8493], ["N", 0.8798, 0.1569, 0.5408], ["La", 0.2597, 0.4433, 0.5896], ["N", 0.6667, 0.6973, 0.7834], ["O", 0.2769, 0.1023, 0.3283], ["O", 0.9191, 0.245, 0.3375], ["Si", 0.9396, 0.2208, 0.6035], ["La", 0.7153, 0.2348, 0.3691], ["O", 0.9049, 0.8661, 0.5865], ["Si", 0.4496, 0.3205, 0.6294], ["O", 0.7925, 0.4262, 0.6926], ["La", 0.6558, 0.5026, 0.5244], ["O", 0.966, 0.3287, 0.7516], ["La", 0.1077, 0.6914, 0.2671], ["O", 0.3183, 0.6754, 0.4072], ["O", 0.1115, 0.0345, 0.8732], ["La", 0.1042, 0.4732, 0.3851], ["La", 0.2956, 0.7923, 0.5801], ["Si", 0.673, 0.8424, 0.7564], ["Si", 0.1115, 0.3942, 0.7883], ["N", 0.8836, 0.0064, 0.4527], ["La", 0.9657, 0.1186, 0.7174], ["La", 0.4828, 0.9661, 0.2334], ["N", 0.5753, 0.4243, 0.7452], ["O", 0.1538, 0.9911, 0.4293], ["O", 0.604, 0.857, 0.4331], ["O", 0.486, 0.0957, 0.4295], ["O", 0.8569, 0.6654, 0.8657], ["Si", 0.68, 0.3499, 0.7428], ["N", 0.7886, 0.8504, 0.3576], ["O", 0.5277, 0.6387, 0.5579], ["La", 0.9498, 0.4352, 0.5138], ["O", 0.6577, 0.399, 0.3511], ["La", 0.4215, 0.7208, 0.8482], ["N", 0.6086, 0.1728, 0.7468], ["Si", 0.2958, 0.4491, 0.2932], ["O", 0.9033, 0.6119, 0.5193], ["La", 0.7555, 0.6328, 0.7017], ["O", 0.8821, 0.4268, 0.4146], ["O", 0.3733, 0.2974, 0.5705], ["N", 0.6403, 0.2061, 0.2662], ["N", 0.268, 0.9394, 0.7695], ["O", 0.8094, 0.1171, 0.6442], ["N", 0.5337, 0.9551, 0.5726], ["O", 0.0784, 0.6852, 0.3601], ["N", 0.2593, 0.348, 0.2364], ["O", 0.1877, 0.8228, 0.6694], ["N", 0.1992, 0.3058, 0.7746], ["La", 0.055, 0.5416, 0.6908], ["N", 0.2066, 0.5694, 0.775], ["La", 0.0347, 0.0842, 0.3675], ["La", 0.6386, 0.0683, 0.4951], ["O", 0.7793, 0.4161, 0.7962], ["La", 0.3035, 0.0015, 0.8603], ["O", 0.0724, 0.2036, 0.6254], ["N", 0.9999, 0.054, 0.2668], ["O", 0.5092, 0.8161, 0.7603], ["O", 0.2387, 0.5949, 0.5267], ["O", 0.8044, 0.3646, 0.8906], ["N", 0.0817, 0.9871, 0.7089], ["Si", 0.986, 0.1476, 0.4925], ["N", 0.9894, 0.394, 0.6083], ["La", 0.2192, 0.0998, 0.243], ["La", 0.4443, 0.9618, 0.709], ["La", 0.1448, 0.0302, 0.615], ["O", 0.6144, 0.4445, 0.6207], ["O", 0.2169, 0.9333, 0.542], ["La", 0.6746, 0.2412, 0.6218], ["La", 0.4318, 0.3382, 0.367], ["N", 0.7956, 0.9952, 0.7852], ["O", 0.3648, 0.3811, 0.6652], ["La", 0.3372, 0.1555, 0.4923], ["La", 0.3924, 0.553, 0.7283], ["La", 0.8034, 0.8308, 0.2616], ["O", 0.2432, 0.8986, 0.2202], ["Si", 0.7545, 0.855, 0.4248], ["O", 0.6923, 0.8259, 0.6906], ["O", 0.6078, 0.8645, 0.2551], ["La", 0.2833, 0.9032, 0.3867], ["La", 0.8398, 0.6198, 0.3723], ["H", 0.3178, 0.4081, 0.2054], ["H", 0.7166, 0.2506, 0.2376], ["H", 0.8594, 0.4695, 0.2319], ["H", 0.6213, 0.2862, 0.2748], ["H", 0.2009, 0.7271, 0.9227], ["H", 0.8451, 0.3463, 0.9214], ["H", 0.6453, 0.7734, 0.925], ["H", 0.5776, 0.9779, 0.8972]]}, "definitions": "The barrier for holes is the channel's valence edge less the insulator's, and that for electrons is the insulator's conduction edge less the channel's. By our own rule, the glass's valence edge passes over one filled level for every 20 anions, which in oxides usually puts it 0.2 to 0.7 eV under the highest, and with nitrogen can put it further. Its conduction edge passes over up to as many empty levels that are spread over fewer than ten atoms.", "notes_on_the_results": {"why_null": "Most of this design's stacks have no gap, so charge can cross their interfaces and pin the line-up. The mean barriers are left null, as are those of each stack with no gap."}, "run_times": ["r²SCAN and HSE06 on the channel in our DFT code, 2 runs (3 to 12 atoms): 8 to 30 s each on 16 vCPUs (AMD EPYC, Intel Xeon).", "melt, quench and vibrations of the glass with PET-MAD, 6 runs (98 atoms): 1,778 to 2,466 s each on 4 vCPUs (AMD EPYC).", "r²SCAN relaxation of the glass in our DFT code, 6 runs (98 atoms): 191 to 949 s each on 16 vCPUs (AMD EPYC, Intel Xeon).", "levels of the glass in our DFT code, once with HSE06 and twice with dielectric-dependent PBE0, 6 runs (98 atoms): 305 to 619 s each on 16 vCPUs (AMD EPYC, Intel Xeon).", "melt and quench of the film with PET-MAD, 16 runs (119 atoms): 1,715 to 2,528 s each on 4 vCPUs (AMD EPYC).", "relaxation of the sheet on the film with PET-MAD and D3, 16 runs (155 atoms): 353 to 693 s each on 4 vCPUs (AMD EPYC).", "r²SCAN+rVV10 relaxation of the stack in our DFT code, 15 runs (155 atoms): 92 to 484 s each on 16 vCPUs (AMD EPYC, Intel Xeon).", "r²SCAN+rVV10 relaxation of the stack in our DFT code, with no result as it stopped with an error, 2 runs: 396 to 508 s each on 16 vCPUs (AMD EPYC)."]}